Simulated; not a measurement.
{"formula": "CaMg2Cl6·12H2O", "space_group": "R-3", "property": "spin–orbit splittings at the band edges", "method": {"name": "r²SCAN with spin–orbit coupling", "program": "dft", "known_error": "In our tests on 11 semiconductors with no atom heavier than tellurium, r²SCAN's split-off energies were typically 5% under the measured ones (in Carrier and Wei, arXiv:cond-mat/0403409), while its gaps are usually too narrow, and its spin splittings have had only one test against measurement (Sakano et al., arXiv:1205.3005)."}, "notes": ["The bands, and so the gap, were made self-consistent with spin–orbit coupling, with no atom moved.", "The crystal has an inversion, which with time reversal keeps every level twofold, so no band's spins are split.", "The remaining notes are on the crystal's structure and ground state.", "In a crystal of molecules, the gap in r²SCAN+rVV10 was typically 35 to 45% narrower than by G₀W₀ in our tests."], "values": {"r²SCAN_gap_without_the_coupling_eV": 5.96, "r²SCAN_gap_with_the_coupling_eV": 5.94, "valence_top_at": "Γ", "conduction_bottom_at": "Γ", "valence_spin_splitting_meV": 0, "valence_spin_splitting_coefficient_α_eV_Å": 0, "conduction_spin_splitting_meV": 0, "conduction_spin_splitting_coefficient_α_eV_Å": 0}, "structure": {"cell": {"a": 9.974, "c": 17.177}, "sites": [["Ca", "3a", 0, 0, 0], ["Mg", "6c", 0, 0, 0.324], ["O", "18f", 0.0659, 0.1937, 0.3902], ["O", "18f", 0.0747, 0.1915, 0.7457], ["H", "18f", 0.0033, 0.7785, 0.5843], ["H", "18f", 0.0326, 0.1843, 0.7979], ["H", "18f", 0.0482, 0.5574, 0.4111], ["H", "18f", 0.0902, 0.8297, 0.4084], ["Cl", "18f", 0.0735, 0.8232, 0.0939]], "relaxed_in": "r²SCAN+rVV10", "starting_structure": "a measured one from the Crystallography Open Database"}, "ground_state": {"method": "r²SCAN+rVV10", "program": "dft", "energy_above_hull_meV_per_atom": 5, "magnetic_order": "none"}, "notes_on_the_results": {"notes": ["Without the coupling, neither edge is a threefold level that lies clear of the other bands, so no split-off energy is given."]}, "run_times": {"this_property": ["r²SCAN single point (45 atoms, 3×3×3 k-mesh): 11 s on 4 vCPUs (AMD EPYC).", "r²SCAN single point (45 atoms, 80 k-points): 9 s on 16 vCPUs (AMD EPYC).", "r²SCAN single point with band energies, 2 runs (45 atoms, 3×3×3 k-mesh): 7 s (bands at 18 k-points) and 11 s (bands at 43 k-points) on 16 vCPUs (AMD EPYC).", "r²SCAN+SOC single point with band energies (45 atoms, 3×3×3 k-mesh, with a search for the band edges over many further k-points): 15 s on 16 vCPUs (AMD EPYC).", "Together these used 12 vCPU-minutes."]}}